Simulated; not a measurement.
{"material": "amorphous SiO₂/largely crystalline HfO₂ with an oxide layer of 50% Hg and 50% Sn", "family": "dipole layers between amorphous silica and largely crystalline hafnia", "design": {"dopant": "Hg", "codopant": "Sn", "share": 50}, "added_cations_1e14_per_cm2": {"Hg": 3.63, "Sn": 3.63}, "method": "Learned potentials made this structure. NEP89 quenched the two films, and PET-MAD relaxed them, and then, with every mass set to 25 u, melted the middle of the stack at 5000 K, held it at 3200 K for 4.5 ps, cooled it to 1400 K in 9 ps and then to 100 K, and relaxed it. r²SCAN at 500 eV (PAW, Γ point, dipole correction) then relaxed it for up to 12 steps, towards 0.12 eV/Å. Atoms tagged 0 stayed where the potentials put them, and those tagged 2 moved as one body. The undoped stacks' and crystalline oxides' values were calculated beforehand in the DFT code, with the same PAW files. A threshold shift is the vacuum step of a blank, which is the same stack with a layer of HfO₂, less this stack's.", "check_against_measurements": "This method missed its check: for six elements, differences between mean shifts were 0.32 V off, where 0.25 was allowed and predicting no change gives 0.44. That supports a large change's direction, and not its size. The other quantities are unchecked. No measured shift was compared for Hg. No measured shift was compared for Sn.", "limits": "There is no silicon channel, gate metal or fixed charge, and the layer was put at the interface by hand. The potentials have no explicit long-range electrostatics. PET-MAD's energies favour large dipoles more than r²SCAN's do, so it probably exaggerates differences between layers. The slab's free faces can set its gap. The melt's height is fixed by an assumed volume for each oxide, which the added thickness mostly repeats.", "note": "This is one small glass. Its step scatters from glass to glass by 0.6 to 1.2 V, depending on the layer, so only the mean of many is a prediction. A state's shares are as the DFT code divides it among the atoms, and another division would give other shares.", "zero_of_the_shifts": "The blank only adds HfO₂ to HfO₂, which should shift nothing, yet its vacuum step lies 0.26 ± 0.05 V from that of the stack with no layer, for an unknown cause. So the zero of these shifts is unsure by about that much, and those from the blank were mostly more negative than the measured ones.", "threshold_shift_of_all_cells_V": {"mean": -0.387, "standard_error": 0.074, "cells": 104, "mean_from_the_stack_with_no_layer": -0.126}, "r2SCAN": {"vacuum_step_hafnia_less_silica_eV": -0.797, "slab_gap_eV": 2.759, "highest_filled_state_shares": {"O": 0.96, "Si": 0.01, "Hf": 0.02, "Hg": 0.0, "Sn": 0.02}, "lowest_empty_state_shares": {"O": 0.56, "Si": 0.03, "Hf": 0.04, "Hg": 0.25, "Sn": 0.11}, "threshold_shift_V": -1.025, "largest_force_left_eV_per_angstrom": 0.046, "dopants": {"Hg": {"effective_coordination_number": 1.99, "oxygen_bond_angstrom": 2.005, "share_of_its_oxygens_on_Si": 0.5, "share_of_its_oxygens_on_Hf": 0.5}, "Sn": {"effective_coordination_number": 5.34, "oxygen_bond_angstrom": 2.042, "share_of_its_oxygens_on_Si": 0.17, "share_of_its_oxygens_on_Hf": 0.78}}, "Si_O_Si_bridges": 43, "oxygens_on_one_Si": 10, "O_O_bonds": 0}, "structure_from_the_learned_potentials": {"cell_angstrom": [10.5, 10.5, 29.0], "elements": "O O Si O O O O O O Si Si Si Si O O Si O Si O O O Si Si O O Si O O Si O O O O Si O Si Si O O Si O O O O O O O O Si O O O Si O O O O Si Si Si Si O Si Si O O O O O Si O O Hf O O Hf O Hf Hf O O O Hf Hf O O Hf O Hf O Hf O O O Hf O Hf O O O O O Hf O O O O O O O O O O O O O O O O Hf O O Hf Hf O O O Hf O O Hf Hf O O O Hf O O Hf Hf O Hf Hf Hf O O O Hg O O Hg O O Hg Sn O O O O Sn Hg Sn O Sn", "tags": "11001001010010001110111011101010100111100110100101100101011000010011101021212121212121112222221211111221222211121111211111121122221122221221212211111111111111111111", "positions_angstrom": [[10.091, 1.722, 12.841], [4.54, 8.603, 9.947], [0.344, 5.976, 6.248], [9.718, 9.804, 5.437], [2.893, 2.077, 8.823], [4.152, 6.838, 7.935], [7.251, 0.693, 5.321], [0.04, 4.352, 12.209], [0.529, 8.757, 7.556], [9.445, 9.873, 16.289], [0.458, 9.596, 8.928], [3.5, 6.407, 6.508], [7.328, 4.63, 10.45], [6.832, 5.11, 6.798], [0.654, 3.058, 7.98], [5.507, 4.121, 6.667], [6.954, 0.246, 9.727], [10.393, 8.586, 11.108], [7.836, 5.497, 9.185], [6.113, 8.684, 7.941], [2.0, 2.807, 12.932], [4.179, 2.958, 9.302], [9.555, 5.656, 12.424], [4.323, 5.068, 6.052], [3.378, 9.036, 12.317], [10.283, 0.214, 13.54], [4.077, 4.507, 12.744], [5.189, 3.599, 8.175], [1.277, 2.045, 9.047], [5.562, 2.706, 5.795], [8.204, 5.129, 11.69], [8.28, 10.356, 7.525], [6.914, 1.244, 12.106], [6.818, 10.139, 8.208], [4.544, 0.043, 5.405], [4.267, 5.106, 11.249], [3.316, 3.403, 13.627], [5.829, 7.996, 12.248], [9.555, 9.127, 9.779], [5.759, 1.071, 5.958], [3.595, 9.379, 7.555], [8.424, 10.345, 17.575], [5.057, 2.016, 10.296], [9.48, 6.137, 7.178], [3.708, 6.604, 11.337], [8.721, 3.647, 7.529], [3.735, 7.748, 5.546], [1.313, 8.95, 10.228], [0.486, 8.895, 5.921], [0.872, 2.376, 10.586], [10.135, 7.038, 11.681], [1.92, 6.02, 6.726], [4.563, 8.34, 8.359], [7.454, 3.014, 10.214], [1.916, 9.595, 5.477], [4.873, 7.976, 17.972], [0.292, 7.362, 5.352], [4.393, 8.083, 11.483], [6.633, 1.615, 10.555], [8.717, 0.44, 6.053], [3.476, 9.358, 5.927], [0.119, 4.393, 5.77], [10.071, 3.192, 6.764], [0.579, 2.831, 12.125], [9.642, 1.796, 6.052], [0.574, 0.648, 8.552], [5.82, 5.042, 10.84], [1.257, 0.198, 14.181], [3.502, 4.177, 10.164], [8.234, 5.179, 7.666], [9.154, 10.389, 14.726], [5.866, 0.78, 7.554], [6.79, 5.874, 22.152], [3.244, 8.238, 19.927], [5.041, 6.988, 21.861], [6.577, 6.8, 18.247], [6.788, 4.501, 23.624], [5.088, 4.171, 19.583], [1.542, 3.211, 23.252], [6.768, 5.604, 19.995], [3.291, 4.502, 23.623], [7.068, 0.35, 19.944], [8.541, 8.461, 23.248], [3.456, 1.499, 18.469], [1.543, 9.716, 21.665], [0.138, 2.913, 16.234], [8.47, 4.163, 19.436], [2.312, 10.323, 17.968], [3.289, 5.874, 22.15], [3.29, 9.751, 23.624], [10.291, 0.628, 22.148], [10.29, 4.504, 23.625], [3.291, 2.061, 23.679], [6.791, 7.311, 23.677], [1.576, 9.379, 19.573], [1.542, 4.465, 21.668], [2.197, 10.453, 15.938], [10.294, 5.61, 19.614], [7.758, 5.09, 17.715], [3.203, 5.546, 20.055], [10.325, 8.37, 19.67], [8.539, 4.466, 21.669], [8.541, 3.21, 23.252], [2.067, 5.093, 17.752], [10.291, 2.063, 23.676], [3.29, 7.31, 23.675], [5.041, 1.739, 21.862], [10.291, 7.314, 23.676], [0.242, 0.277, 16.715], [5.08, 2.831, 17.857], [4.904, 5.472, 18.05], [8.539, 9.715, 21.664], [6.484, 1.401, 16.162], [8.399, 7.637, 18.293], [3.283, 0.318, 20.128], [5.121, 0.271, 18.266], [8.54, 6.99, 21.86], [3.427, 3.039, 19.874], [6.757, 3.01, 19.723], [5.107, 2.651, 15.841], [3.248, 8.94, 15.342], [4.424, 2.15, 13.788], [10.316, 1.767, 18.096], [6.79, 0.625, 22.151], [10.332, 0.381, 19.754], [9.922, 8.355, 16.356], [10.29, 9.754, 23.618], [1.542, 8.461, 23.248], [5.04, 9.712, 21.667], [1.542, 1.742, 21.861], [8.494, 9.332, 19.535], [1.584, 4.092, 19.562], [5.042, 4.463, 21.666], [6.791, 2.061, 23.678], [6.791, 9.752, 23.623], [5.041, 8.458, 23.25], [9.06, 5.864, 13.95], [8.54, 1.742, 21.86], [3.29, 0.625, 22.152], [4.949, 9.328, 19.6], [1.54, 6.991, 21.859], [6.826, 1.462, 18.212], [10.29, 5.876, 22.152], [5.042, 3.21, 23.25], [6.673, 8.308, 19.775], [6.875, 3.951, 15.063], [8.511, 2.594, 18.004], [7.226, 2.646, 13.512], [3.248, 3.844, 15.197], [6.911, 6.827, 15.93], [2.3, 7.303, 14.759], [1.679, 2.474, 18.268], [1.654, 7.761, 17.956], [6.274, 7.454, 14.115], [3.306, 6.737, 18.422], [10.1, 5.605, 16.593], [10.182, 9.57, 12.384], [1.431, 5.575, 14.355], [10.256, 3.146, 19.724], [8.272, 5.327, 15.733], [3.991, 0.294, 12.99], [1.274, 4.447, 15.986], [3.518, 1.396, 16.276], [10.274, 7.032, 18.031]]}, "structure_after_r2SCAN": {"cell_angstrom": [10.5, 10.5, 29.0], "elements": "O O Si O O O O O O Si Si Si Si O O Si O Si O O O Si Si O O Si O O Si O O O O Si O Si Si O O Si O O O O O O O O Si O O O Si O O O O Si Si Si Si O Si Si O O O O O Si O O Hf O O Hf O Hf Hf O O O Hf Hf O O Hf O Hf O Hf O O O Hf O Hf O O O O O Hf O O O O O O O O O O O O O O O O Hf O O Hf Hf O O O Hf O O Hf Hf O O O Hf O O Hf Hf O Hf Hf Hf O O O Hg O O Hg O O Hg Sn O O O O Sn Hg Sn O Sn", "tags": "11001001010010001110111011101010100111100110100101100101011000010011101021212121212121112222221211111221222211121111211111121122221122221221212211111111111111111111", "positions_angstrom": [[10.211, 1.753, 12.722], [4.547, 8.669, 9.921], [0.344, 5.976, 6.248], [9.718, 9.804, 5.437], [2.942, 2.05, 8.749], [4.152, 6.838, 7.935], [7.251, 0.693, 5.321], [0.102, 4.363, 12.023], [0.529, 8.757, 7.556], [9.717, 9.967, 16.097], [0.458, 9.596, 8.928], [3.5, 6.407, 6.508], [7.34, 4.664, 10.423], [6.832, 5.11, 6.798], [0.654, 3.058, 7.98], [5.507, 4.121, 6.667], [6.971, 0.254, 9.71], [10.446, 8.577, 11.046], [7.892, 5.528, 9.18], [6.113, 8.684, 7.941], [2.104, 2.899, 12.854], [4.197, 2.939, 9.291], [9.638, 5.662, 12.281], [4.323, 5.068, 6.052], [3.414, 9.084, 12.259], [10.456, 0.252, 13.4], [4.195, 4.62, 12.656], [5.189, 3.599, 8.175], [1.329, 2.026, 8.991], [5.562, 2.706, 5.795], [8.215, 5.134, 11.679], [8.28, 10.356, 7.525], [7.038, 1.227, 12.048], [6.818, 10.139, 8.208], [4.544, 0.043, 5.405], [4.291, 5.167, 11.144], [3.458, 3.472, 13.49], [5.835, 7.959, 12.162], [9.567, 9.152, 9.765], [5.759, 1.071, 5.958], [3.595, 9.379, 7.555], [8.682, 10.412, 17.349], [5.082, 2.012, 10.297], [9.48, 6.137, 7.178], [3.68, 6.648, 11.204], [8.721, 3.647, 7.529], [3.735, 7.748, 5.546], [1.351, 8.934, 10.172], [0.486, 8.895, 5.921], [1.005, 2.365, 10.53], [10.184, 7.023, 11.514], [1.92, 6.02, 6.726], [4.563, 8.34, 8.359], [7.451, 3.049, 10.179], [1.916, 9.595, 5.477], [5.204, 8.129, 17.694], [0.292, 7.362, 5.352], [4.394, 8.102, 11.43], [6.672, 1.629, 10.529], [8.717, 0.44, 6.053], [3.476, 9.358, 5.927], [0.119, 4.393, 5.77], [10.071, 3.192, 6.764], [0.698, 2.869, 12.034], [9.642, 1.796, 6.052], [0.574, 0.648, 8.552], [5.834, 5.134, 10.708], [1.461, 0.24, 13.968], [3.512, 4.164, 10.134], [8.234, 5.179, 7.666], [9.334, 10.483, 14.574], [5.866, 0.78, 7.554], [7.131, 6.02, 21.865], [3.576, 8.382, 19.652], [5.382, 7.133, 21.574], [6.897, 6.936, 17.992], [7.13, 4.647, 23.337], [5.405, 4.306, 19.297], [1.884, 3.356, 22.965], [7.085, 5.723, 19.723], [3.633, 4.647, 23.336], [7.365, 0.466, 19.67], [8.882, 8.606, 22.961], [3.749, 1.639, 18.183], [1.885, 9.862, 21.378], [0.302, 3.074, 15.949], [8.783, 4.255, 19.205], [2.574, 10.487, 17.718], [3.631, 6.02, 21.862], [3.632, 9.897, 23.337], [10.632, 0.773, 21.861], [10.632, 4.65, 23.338], [3.632, 2.206, 23.392], [7.132, 7.456, 23.39], [1.883, 9.516, 19.321], [1.884, 4.611, 21.381], [2.46, 10.498, 15.71], [10.645, 5.755, 19.383], [8.052, 5.173, 17.505], [3.542, 5.696, 19.766], [10.644, 8.506, 19.418], [8.88, 4.611, 21.382], [8.882, 3.356, 22.964], [2.365, 5.283, 17.487], [10.632, 2.208, 23.389], [3.631, 7.456, 23.387], [5.382, 1.885, 21.574], [10.632, 7.459, 23.389], [0.505, 0.405, 16.474], [5.376, 2.961, 17.558], [5.218, 5.617, 17.766], [8.88, 9.861, 21.377], [6.778, 1.48, 15.884], [8.734, 7.728, 18.057], [3.611, 0.464, 19.839], [5.417, 0.421, 17.99], [8.882, 7.136, 21.573], [3.737, 3.18, 19.583], [7.056, 3.125, 19.45], [5.381, 2.711, 15.572], [3.498, 8.968, 15.142], [4.587, 2.235, 13.527], [10.654, 1.923, 17.826], [7.132, 0.77, 21.864], [10.688, 0.529, 19.485], [10.268, 8.477, 16.129], [10.631, 9.899, 23.33], [1.883, 8.606, 22.961], [5.382, 9.858, 21.38], [1.884, 1.888, 21.574], [8.8, 9.433, 19.287], [1.918, 4.256, 19.283], [5.383, 4.609, 21.379], [7.133, 2.206, 23.39], [7.133, 9.897, 23.336], [5.382, 8.604, 22.963], [9.289, 5.934, 13.817], [8.882, 1.887, 21.573], [3.632, 0.77, 21.865], [5.273, 9.481, 19.326], [1.882, 7.136, 21.572], [7.135, 1.574, 17.94], [10.631, 6.022, 21.865], [5.383, 3.355, 22.963], [6.986, 8.434, 19.508], [7.131, 4.027, 14.877], [8.828, 2.686, 17.771], [7.481, 2.632, 13.403], [3.456, 3.884, 15.064], [7.214, 6.898, 15.746], [2.549, 7.342, 14.526], [2.01, 2.691, 17.893], [1.976, 7.921, 17.704], [6.418, 7.475, 14.0], [3.638, 6.9, 18.14], [10.394, 5.733, 16.376], [10.284, 9.553, 12.319], [1.693, 5.614, 14.101], [10.604, 3.287, 19.438], [8.553, 5.358, 15.566], [4.09, 0.368, 12.818], [1.529, 4.554, 15.781], [3.816, 1.416, 15.983], [10.613, 7.154, 17.793]]}, "run_times": ["melt and quench of 2 cells with the learned potential PET-MAD, 64 runs (164 atoms): 2,399 to 5,592 s each on 4 vCPUs (AMD EPYC, Intel Xeon).", "r²SCAN relaxation, 123 runs (164 atoms): 128 to 1,615 s each on 16 vCPUs (AMD EPYC, Intel Xeon).", "HSE06 single point, 4 runs (164 atoms): 412 to 1,012 s each on 16 vCPUs (AMD EPYC, Intel Xeon)."]}